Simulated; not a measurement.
{"formula": "Y2O3", "space_group": "C2/m", "property": "Seebeck coefficient against doping and temperature", "of": {"carriers": "electrons"}, "method": {"name": "Boltzmann equation at a constant relaxation time, on r²SCAN's bands with spin–orbit coupling", "program": "The DFT code and BoltzTraP2 26.3.1", "known_error": "In our only tests with gaps over 1 eV in r²SCAN, on three oxides and TiCoSb, whose gaps reach 2.2 eV, it fell short of all 14 measured coefficients, typically by a third. Our checks add no k-points between the lines that a note describes, so a value can occasionally be off by several times what they show, above all where many bands cross near an edge, as in a supercell."}, "notes": ["Each mass is that of one parabolic band with as many electrons and the same conductivity or Seebeck coefficient.", "The values without an axis are for grains of all orientations side by side. In so low a symmetry the axes are the conductivity's principal ones, which are found anew at each doping and temperature.", "While one sign of carrier conducts, the coefficient depends on how the relaxation time changes with energy, and not on its length. The second set of values has scattering in proportion to the density of states, which in doped crystals missed measurements by more, nearly always falling short, and sometimes had the wrong sign.", "The highest power factor is sought among the dopings of 10¹⁷ to 10²¹ per cm³ that give the coefficient the carriers' own sign, and leave the Fermi level within 0.5 eV of the gap.", "Doping only moves the Fermi level in the static crystal's bands, which is crude at 10²¹ per cm³. Phonon drag and polarons are left out, and whether the crystal can be so doped or so heated isn't calculated.", "The remaining notes are on the crystal's structure and ground state.", "A real form can lie above another if it is made at high pressure or temperature. DFT can also misrank two forms, as r²SCAN puts rutile above anatase, and hcp Co above bcc.", "The gap in r²SCAN is typically 20 to 30% too narrow, by our tests."], "caution": "The crystal's structure or ground state is in some doubt; see the notes after the results.", "structure": {"cell": {"a": 13.947, "b": 3.489, "c": 8.613, "beta": 100.2}, "sites": [["Y", "4i", 0.1353, 0, 0.4875], ["Y", "4i", 0.1906, 0, 0.137], ["Y", "4i", 0.4671, 0, 0.1866], ["O", "2a", 0, 0, 0], ["O", "4i", 0.0291, 0, 0.6569], ["O", "4i", 0.2934, 0, 0.3767], ["O", "4i", 0.3254, 0, 0.0302], ["O", "4i", 0.3724, 0, 0.7177]], "relaxed_in": "r²SCAN", "starting_structure": "a calculated one from the Materials Project"}, "values": {"net_doping_per_cm3": [1e+18, 1e+19, 1e+20, 1e+21], "seebeck_coefficient_microvolt_per_K": {"300 K": [-522, -326, -148, -52], "600 K": [-628, -430, -241, -97], "900 K": [-691, -493, -299, -131]}, "seebeck_coefficient_with_scattering_by_density_of_states_microvolt_per_K": {"300 K": [-465, -269, -94, -10], "600 K": [-555, -357, -168, -44], "900 K": [-616, -419, -226, -79]}, "seebeck_coefficient_by_axis_microvolt_per_K": {"best conducting": {"300 K": [-525, -329, -152, -57], "600 K": [-631, -434, -245, -99], "900 K": [-693, -495, -301, -127]}, "second": {"300 K": [-509, -334, -156, -36], "600 K": [-631, -433, -241, -73], "900 K": [-680, -482, -286, -104]}, "third": {"300 K": [-530, -313, -132, -61], "600 K": [-615, -418, -231, -120], "900 K": [-700, -503, -312, -165]}}, "conductivity_over_relaxation_time_1e18_per_ohm_m_s": {"300 K": [0.021, 0.21, 2.0, 13], "600 K": [0.017, 0.17, 1.7, 12], "900 K": [0.014, 0.14, 1.4, 11]}, "conductivity_over_relaxation_time_by_axis_1e18_per_ohm_m_s": {"best conducting": {"300 K": [0.031, 0.31, 2.9, 22], "600 K": [0.026, 0.26, 2.5, 20], "900 K": [0.022, 0.22, 2.1, 18]}, "second": {"300 K": [0.017, 0.16, 1.6, 11], "600 K": [0.014, 0.14, 1.4, 9.3], "900 K": [0.012, 0.12, 1.1, 8.1]}, "third": {"300 K": [0.017, 0.16, 1.4, 7.1], "600 K": [0.012, 0.12, 1.1, 7.7], "900 K": [0.0098, 0.098, 0.94, 8.1]}}, "fermi_level_above_the_conduction_band_bottom_eV": {"300 K": [-0.09, -0.03, 0.05, 0.21], "600 K": [-0.25, -0.13, 0.0, 0.19], "900 K": [-0.43, -0.25, -0.07, 0.17]}, "conductivity_mass_in_electron_masses": {"300 K": [1.3, 1.3, 1.4, 2.2], "600 K": [1.6, 1.6, 1.7, 2.3], "900 K": [1.9, 2.0, 2.0, 2.5]}, "seebeck_mass_in_electron_masses": {"300 K": [1.2, 1.3, 1.3, 1.8], "600 K": [1.4, 1.4, 1.5, 1.7], "900 K": [1.5, 1.5, 1.6, 1.7]}, "highest_power_factor_over_relaxation_time_1e10_W_per_m_K2_s": {"300 K": 4.4, "600 K": 12, "900 K": 20}, "doping_at_that_power_factor_per_cm3": {"300 K": 1e+20, "600 K": 5e+20, "900 K": 7e+20}, "seebeck_coefficient_at_that_power_factor_microvolt_per_K": {"300 K": -134, "600 K": -132, "900 K": -153}, "gap_of_these_bands_eV": 4.58}, "ground_state": {"method": "r²SCAN", "program": "dft", "energy_above_hull_meV_per_atom": 34, "magnetic_order": "none"}, "notes_on_the_results": {"notes": ["The bands have a gap of 4.58 eV, against a gap of 4.59 eV without spin–orbit coupling.", "Within 0.3 eV of their bottom, the conduction bands have minima at the zone-boundary point k = (1, 0, 0) (one valley). Here k is in the reciprocal axes of the conventional cell. Valleys with a barrier of under 15 meV between them count as one. Where two bands cross, the interpolation can make the crossing look like a valley.", "The sums count the calculated bands' states within 1.2 eV of the band edges, with BoltzTraP2's limit on the Fermi function's argument (fd._FD_XMAX) set to 60. For the second set, our script finds the mean squared velocity at each energy in bins of 0.005 meV, on up to eight randomly shifted k-meshes.", "BoltzTraP2 interpolated the bands from 643 k-points that symmetry leaves distinct, and misses further points near the edges by about 1 meV. The crystal's lattice planes lie up to 8.5 Å apart, so each k-point near a band edge was put on a line of 12 across the zone, at right angles to those planes. As a check, the sums were repeated with lines of half as many, and with a Fourier series that is smoother from one line to the next, each time with other random shifts. That changes the given tables of Seebeck coefficients and conductivities by 1% or less, with a coefficient's size taken as at least 86 μV/K and at most 500.", "The remaining notes are on the crystal's structure and ground state.", "The crystal lies 34 meV per atom above another structure of this formula, a measured one (COD 1513300) in space group Ia-3."]}, "run_times": {"this_property": ["r²SCAN+SOC single point with band energies, 4 runs (15 atoms, 60 k-points): from 14 s (bands at 64 k-points) to 90 s (bands at 218 k-points) on 16 vCPUs, summing to 3.8 min.", "BoltzTraP2, band interpolation and Boltzmann transport, 3 runs (15 atoms, 16 bands): from 20 s (328 irreducible k-points) to 31 s (643 irreducible k-points) on 4 vCPUs (AMD EPYC), summing to 74 s.", "BoltzTraP2, band interpolation and search for valleys (15 atoms, 16 bands, 212 irreducible k-points): 3 s on 4 vCPUs (Intel Xeon).", "Together these used 65 vCPU-minutes."]}}